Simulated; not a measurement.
{"property": "hyperfine couplings of a paramagnetic defect, as ESR and ENDOR would see them", "host": "wurtzite GaN", "formula": "GaN", "defect": "Mg on a site of Ga next to Zn on a site of Ga", "symbol": "Mg_Ga–Zn_Ga", "charge": -1, "spin_S": "1/2", "method": "Every coupling is calculated by DFT, and not measured, in the plane-wave PAW program VASP 6.6.1 (a patched build), with the tensors as in Szász, Hornos, Marsman and Gali (Phys. Rev. B 88, 075202). Each is under its method's name: the screened hybrid HSE06; DD-PBE0, an unscreened hybrid with a share of 1/ε∞ = 0.184 of exact exchange (with ε∞ from r²SCAN in our DFT code); the meta-GGA r²SCAN; or the GGA PBEsol. With less exact exchange a trapped carrier tends to spread further. The cell has 156 sites, on r²SCAN's lattice from our DFT code, with the Γ point alone, a cutoff of 405 eV and the PAW files Ga_d_GW, Mg_pv, N and Zn_GW. The starting structure and the spin came from an earlier search over sites, shapes and spins, in r²SCAN and HSE06 in our DFT code. HSE06 relaxed it at that spin, aiming at forces under 0.05 eV/Å. Each method was then made self-consistent at that one structure and spin, from HSE06's orbitals. To show the one k-point's error, which is probably smaller in the hybrids, PBEsol was also run on a 2×2×2 Monkhorst–Pack mesh. The contact term includes VASP's perturbative term for the core's polarisation at N, which VASP finds with a GGA's potential in every method. It leaves out the frozen core's polarisation at Ga, Mg and Zn. The calculation is scalar-relativistic, with no spin–orbit coupling, and so has no g shift and no orbital term. It has no vibrations either. Nuclear spins, moments and abundances are from EasySpin's table, after Stone (IAEA INDC(NDS)-0658 and 0650). For Zn the quadrupole moment is from Stone's later table (INDC(NDS)-0833).", "lab_check": "For nuclei other than transition-metal guests' own, the method passed its check against 73 measured couplings of 45 centres: HSE06's median error in a coupling's size was 7%, with 65 within 30%. DD-PBE0's was 7%, r²SCAN's 10% and PBEsol's 19%. HSE06's median error in 16 measured quadrupole couplings' sizes was 8%, and 58 of 71 centres had the point group of their source's model. Signs weren't checked, and many of the measured values were read from abstracts or from others' tables. Another 8 measured centres have no finished calculation.", "known_error": "In tests in HSE06 on a few centres, the largest coupling of the atom with the most spin changed by up to 7% in a cell twice as large (5 centres, in SiC, AlN, Si₃N₄ and HfO₂), by up to 3% with a higher cutoff and finer grids (9 centres), and by under 1% when relaxed further (10). In the first two of those tests, weaker couplings changed by up to 11% and 6%. All of those were at the Γ point. For five more centres in smaller cells of InGaZnO₄, In₂O₃ and ZnO, three of them at a mean-value point, the higher cutoff and finer grids changed none by over 4%. In narrower gaps the spin reaches further, and the errors are larger: for Se⁺ in Si, in PBEsol, 512 sites on a mesh changed the nearest Si's coupling by about 20%, and a weaker one by over a factor of two. Each PAW file was tested on a few small radicals or free ions, against all-electron X2C in PySCF in the same functional, with the coupling's operator by our own code. Each isotope below has VASP's error in a for the worst test with s-like spin, and for the worst with pure p or d spin, whose a comes from polarisation alone, where there was such a test. Those errors are percentages of the all-electron HSE06 value, and a positive one lies on the side away from zero. With p or d spin, much of r²SCAN's and PBEsol's difference from HSE06 in a is this error in the core's treatment, so b and the atoms' spins compare the functionals more fairly. The field gradients weren't tested in that way. Quadrupole couplings of B, Zn, Ga, Ge and In may be somewhat off. Searching 61 defects again, with three times the random moves, found a lower state at 7 of their 183 stable charges (4%).", "definitions": "Couplings are for H = S·A·I, with the state's whole spin S, and include the sign of the isotope's magnetic moment. The isotropic part a is the contact term. The axial part b is half of the dipolar principal value of largest size, so an axial tensor has a + 2b along its axis and a − b across it. At g = 2, 28.0 MHz splits a line by 1 mT. Vzz is the electric field gradient's principal value of largest size, and η is |Vxx − Vyy|/|Vzz|. In the methods other than HSE06, b and Vzz are from the principal values whose axes lie nearest to HSE06's. An atom's spin is the net spin, in electrons, of all the space that is nearer to it than to any other atom, so a vacancy's is shared among its neighbours. The parts by angular momentum are those within its PAW sphere, which misses much of a diffuse orbital and can take in some of a neighbour's. Places are in Å from the defect's middle. They and the axes are in the Cartesian frame of the primitive cell below. A small v is a vacancy.", "notes": ["The a of Zn is rough here, as it leaves out the core's polarisation. VASP's term for that is 12% of it in PBEsol."], "structure_in_HSE06": {"in_words": "One Mg lies on a 4-fold site of Ga, with 4 N at 2.01 to 2.10 Å. One Zn lies on a 4-fold site of Ga, with 4 N at 1.99 to 2.06 Å. Those two atoms are 3.21 Å apart.", "atoms_as_element_x_y_z_spin": ["Mg 1.60 -0.01 -0.01 0.02", "Zn -1.60 0.01 0.01 0.04", "N -1.56 1.87 -0.70 0.01", "N -1.56 -0.06 2.01 0.01", "N -3.18 -1.02 -0.70 0.13", "N 1.61 1.88 -0.70 0.00", "N 1.61 -0.06 2.01 0.01", "N 3.25 -1.02 -0.69 0.04", "N -0.03 -1.09 -0.75 0.62"]}, "spin_on_all_atoms_by_element": {"HSE06": {"Ga": -0.02, "Mg": 0.01, "N": 0.96, "Zn": 0.04}, "DD-PBE0": {"Ga": -0.01, "Mg": 0.01, "N": 0.95, "Zn": 0.04}, "r²SCAN": {"Ga": -0.02, "Mg": 0.01, "N": 0.96, "Zn": 0.05}, "PBEsol": {"Ga": 0.01, "Mg": 0.01, "N": 0.94, "Zn": 0.05}, "PBEsol on the mesh": {"Ga": 0.01, "Mg": 0.01, "N": 0.93, "Zn": 0.05}}, "isotopes": {"⁶⁷Zn": {"I": "5/2", "γ/2π_MHz/T": 2.669, "Q_barn": 0.122, "natural_abundance_percent": 4.1, "tests_on_radicals": {"with s-like spin": {"all_electron_a_in_HSE06_MHz": 577, "VASP's_error_percent": {"HSE06": -2, "r²SCAN": -1, "PBEsol": 0}}, "VASP's_error_in_b_in_HSE06_percent": 3}}, "²⁵Mg": {"I": "5/2", "γ/2π_MHz/T": -2.608, "Q_barn": 0.199, "natural_abundance_percent": 10.0, "tests_on_radicals": {"with s-like spin": {"all_electron_a_in_HSE06_MHz": -177, "VASP's_error_percent": {"HSE06": 0, "r²SCAN": -6, "PBEsol": 0}}, "VASP's_error_in_b_in_HSE06_percent": 1}}, "⁶⁹Ga": {"I": "3/2", "γ/2π_MHz/T": 10.248, "Q_barn": 0.171, "natural_abundance_percent": 60.108, "tests_on_radicals": {"with s-like spin": {"all_electron_a_in_HSE06_MHz": 1783, "VASP's_error_percent": {"HSE06": -1, "r²SCAN": -3, "PBEsol": 0}}, "with pure p spin": {"all_electron_a_in_HSE06_MHz": -310, "VASP's_error_percent": {"HSE06": 22, "r²SCAN": 31, "PBEsol": 5}}, "VASP's_error_in_b_in_HSE06_percent": -2}}, "¹⁴N": {"I": "1", "γ/2π_MHz/T": 3.078, "Q_barn": 0.02044, "natural_abundance_percent": 99.632, "tests_on_radicals": {"with s-like spin": {"all_electron_a_in_HSE06_MHz": 127, "VASP's_error_percent": {"HSE06": 2, "r²SCAN": 13, "PBEsol": 5}}, "with pure p spin": {"all_electron_a_in_HSE06_MHz": 26.2, "VASP's_error_percent": {"HSE06": 6, "r²SCAN": 67, "PBEsol": 22}}, "VASP's_error_in_b_in_HSE06_percent": 3}}}, "about_the_shells": "No symmetry was imposed on the runs. The approximate point group has those of the crystal's operations that keep the nearby atoms within 0.07 Å (0.2 Å in a flexible network, if its bonds match), and the main spins and their couplings within 15%, in HSE06 or on a mesh if one was run. Spins and tensors are averaged over it, since the supercell and its k-point often have less symmetry than the defect. Where they split like nuclei by more than that, the group found is too low. A shell is the nuclei of one element that lie about as far from the defect's middle and whose principal values match within about 5% of the largest, by symmetry or by chance. Its values are their mean, and its place, neighbours and axis are those of one of them. Only the defect's own atoms, those with the most spin and the most strongly coupled are given, and none that lies nearly as close to the defect's image in the next cell. The values are for one frozen structure, whose spin can be gathered on fewer atoms than ESR finds. A real centre that hops or tunnels between like distortions shows their average, and one on another of the host's sites may differ.", "approximate_point_group": "C1", "shells": [{"nucleus": "⁶⁷Zn", "count": 1, "role": "the defect's own", "place_Å": "-1.60 0.01 0.01", "from_the_nearest_atom_with_the_most_spin_Å": 2.06, "neighbours": "4 N at 1.99 to 2.06 Å", "spin_on_each_atom": {"HSE06": 0.041, "DD-PBE0": 0.044, "r²SCAN": 0.046, "PBEsol": 0.046, "PBEsol on the mesh": 0.051}, "spin_in_its_sphere_in_HSE06": {"s": -0.01, "p": 0.016, "d": 0.039}, "isotropic_a_MHz": {"HSE06": -45.2, "DD-PBE0": -42.2, "r²SCAN": -38.8, "PBEsol": -19.3, "PBEsol on the mesh": -20.6}, "axial_b_MHz": {"HSE06": 7.24, "DD-PBE0": 7.11, "r²SCAN": 6.59, "PBEsol": 5.24, "PBEsol on the mesh": 5.62}, "principal_values_in_HSE06_MHz": [-56.9, -48.0, -30.7], "axis_of_b_in_HSE06": "0.85 -0.43 -0.30", "quadrupole_coupling_eQVzz/h_MHz": {"HSE06": 23.2, "DD-PBE0": 22.3, "r²SCAN": 20.1, "PBEsol": 16.5, "PBEsol on the mesh": 17.5}, "η_in_HSE06": 0.47}, {"nucleus": "²⁵Mg", "count": 1, "role": "the defect's own", "place_Å": "1.60 -0.01 -0.01", "from_the_nearest_atom_with_the_most_spin_Å": 2.1, "neighbours": "4 N at 2.01 to 2.10 Å", "spin_on_each_atom": {"HSE06": 0.015, "DD-PBE0": 0.014, "r²SCAN": 0.011, "PBEsol": 0.01, "PBEsol on the mesh": 0.012}, "spin_in_its_sphere_in_HSE06": {"s": -0.001, "p": 0.004, "d": 0.004}, "isotropic_a_MHz": {"HSE06": 2.97, "DD-PBE0": 3.13, "r²SCAN": 2.8, "PBEsol": 1.75, "PBEsol on the mesh": 2.12}, "axial_b_MHz": {"HSE06": -1.36, "DD-PBE0": -1.22, "r²SCAN": -0.96, "PBEsol": -0.75, "PBEsol on the mesh": -0.88}, "principal_values_in_HSE06_MHz": [4.37, 4.28, 0.25], "axis_of_b_in_HSE06": "0.77 0.52 0.38", "quadrupole_coupling_eQVzz/h_MHz": {"HSE06": 8.75, "DD-PBE0": 8.0, "r²SCAN": 6.69, "PBEsol": 5.55, "PBEsol on the mesh": 6.04}, "η_in_HSE06": 0.37}, {"nucleus": "⁶⁹Ga", "count": 2, "place_Å": "0.01 -2.86 -0.03", "from_the_nearest_atom_with_the_most_spin_Å": 1.92, "neighbours": "4 N at 1.92 to 1.95 Å", "spin_on_each_atom": {"HSE06": -0.005, "DD-PBE0": -0.004, "r²SCAN": -0.005, "PBEsol": 0.0, "PBEsol on the mesh": -0.001}, "spin_in_its_sphere_in_HSE06": {"s": -0.005, "p": -0.011, "d": 0.009}, "isotropic_a_MHz": {"HSE06": -90.4, "DD-PBE0": -83.4, "r²SCAN": -81.7, "PBEsol": -55.5, "PBEsol on the mesh": -58.3}, "axial_b_MHz": {"HSE06": -1.69, "DD-PBE0": -1.76, "r²SCAN": -1.97, "PBEsol": -2.06, "PBEsol on the mesh": -2.06}, "principal_values_in_HSE06_MHz": [-93.8, -89.0, -88.4], "axis_of_b_in_HSE06": "0.08 -0.45 0.89", "quadrupole_coupling_eQVzz/h_MHz": {"HSE06": 3.84, "DD-PBE0": 3.67, "r²SCAN": 3.97, "PBEsol": 4.72, "PBEsol on the mesh": 4.38}, "η_in_HSE06": 0.91}, {"nucleus": "¹⁴N", "count": 1, "role": "the one with the most spin in HSE06", "place_Å": "-0.03 -1.09 -0.75", "neighbours": "2 Ga at 1.92 to 1.93 Å, 1 Zn at 2.06 Å and 1 Mg at 2.10 Å", "spin_on_each_atom": {"HSE06": 0.623, "DD-PBE0": 0.567, "r²SCAN": 0.473, "PBEsol": 0.351, "PBEsol on the mesh": 0.382}, "spin_in_its_sphere_in_HSE06": {"s": 0.015, "p": 0.415}, "isotropic_a_MHz": {"HSE06": 19.9, "DD-PBE0": 17.2, "r²SCAN": 30.2, "PBEsol": 9.91, "PBEsol on the mesh": 10.4}, "core's_part_of_a_in_HSE06_MHz": -30.0, "axial_b_MHz": {"HSE06": 29.5, "DD-PBE0": 27.0, "r²SCAN": 22.8, "PBEsol": 16.4, "PBEsol on the mesh": 17.7}, "principal_values_in_HSE06_MHz": [79.0, -9.64, -9.56], "axis_of_b_in_HSE06": "1.00 -0.02 -0.01", "quadrupole_coupling_eQVzz/h_MHz": {"HSE06": 4.3, "DD-PBE0": 3.84, "r²SCAN": 2.99, "PBEsol": 1.92, "PBEsol on the mesh": 2.14}, "η_in_HSE06": 0.4}, {"nucleus": "¹⁴N", "count": 1, "place_Å": "-3.18 -1.02 -0.70", "from_the_nearest_atom_with_the_most_spin_Å": 3.15, "neighbours": "3 Ga at 1.92 to 1.94 Å and 1 Zn at 2.01 Å", "spin_on_each_atom": {"HSE06": 0.128, "DD-PBE0": 0.136, "r²SCAN": 0.133, "PBEsol": 0.122, "PBEsol on the mesh": 0.134}, "spin_in_its_sphere_in_HSE06": {"s": 0.005, "p": 0.092}, "isotropic_a_MHz": {"HSE06": 10.8, "DD-PBE0": 9.93, "r²SCAN": 12.8, "PBEsol": 7.38, "PBEsol on the mesh": 7.81}, "core's_part_of_a_in_HSE06_MHz": -6.79, "axial_b_MHz": {"HSE06": 6.71, "DD-PBE0": 7.07, "r²SCAN": 6.91, "PBEsol": 6.05, "PBEsol on the mesh": 6.59}, "principal_values_in_HSE06_MHz": [24.2, 4.1, 4.08], "axis_of_b_in_HSE06": "0.98 0.17 0.13", "quadrupole_coupling_eQVzz/h_MHz": {"HSE06": 0.64, "DD-PBE0": 0.67, "r²SCAN": 0.61, "PBEsol": 0.48, "PBEsol on the mesh": 0.52}, "η_in_HSE06": 0.55}, {"nucleus": "⁶⁹Ga", "count": 1, "place_Å": "-3.16 -2.82 -0.04", "from_the_nearest_atom_with_the_most_spin_Å": 3.64, "neighbours": "4 N at 1.92 to 1.96 Å", "spin_on_each_atom": {"HSE06": -0.003, "DD-PBE0": -0.002, "r²SCAN": -0.002, "PBEsol": -0.001, "PBEsol on the mesh": -0.001}, "spin_in_its_sphere_in_HSE06": {"s": -0.001, "p": -0.002, "d": 0.001}, "isotropic_a_MHz": {"HSE06": -22.2, "DD-PBE0": -23.3, "r²SCAN": -28.4, "PBEsol": -22.5, "PBEsol on the mesh": -23.7}, "axial_b_MHz": {"HSE06": 0.46, "DD-PBE0": 0.48, "r²SCAN": 0.61, "PBEsol": 0.67, "PBEsol on the mesh": 0.67}, "principal_values_in_HSE06_MHz": [-23.0, -22.4, -21.3], "axis_of_b_in_HSE06": "0.94 0.31 -0.10", "quadrupole_coupling_eQVzz/h_MHz": {"HSE06": -7.79, "DD-PBE0": -7.64, "r²SCAN": -7.78, "PBEsol": -8.04, "PBEsol on the mesh": -7.69}, "η_in_HSE06": 0.19}, {"nucleus": "⁶⁹Ga", "count": 1, "place_Å": "-3.16 -0.98 -2.63", "from_the_nearest_atom_with_the_most_spin_Å": 3.64, "neighbours": "4 N at 1.93 to 1.95 Å", "spin_on_each_atom": {"HSE06": -0.002, "DD-PBE0": -0.002, "r²SCAN": -0.002, "PBEsol": -0.001, "PBEsol on the mesh": -0.001}, "spin_in_its_sphere_in_HSE06": {"s": -0.001, "p": -0.002, "d": 0.001}, "isotropic_a_MHz": {"HSE06": -21.6, "DD-PBE0": -22.9, "r²SCAN": -27.9, "PBEsol": -21.9, "PBEsol on the mesh": -22.9}, "axial_b_MHz": {"HSE06": 0.42, "DD-PBE0": 0.41, "r²SCAN": 0.52, "PBEsol": 0.53, "PBEsol on the mesh": 0.53}, "principal_values_in_HSE06_MHz": [-22.4, -21.7, -20.8], "quadrupole_coupling_eQVzz/h_MHz": {"HSE06": -5.37, "DD-PBE0": -5.27, "r²SCAN": -5.38, "PBEsol": -5.79, "PBEsol on the mesh": -5.4}, "η_in_HSE06": 0.09}, {"nucleus": "⁶⁹Ga", "count": 1, "place_Å": "-4.73 -0.06 -0.04", "from_the_nearest_atom_with_the_most_spin_Å": 4.86, "neighbours": "4 N at 1.94 to 1.96 Å", "spin_on_each_atom": {"HSE06": 0.004, "DD-PBE0": 0.004, "r²SCAN": 0.004, "PBEsol": 0.005, "PBEsol on the mesh": 0.005}, "spin_in_its_sphere_in_HSE06": {"s": -0.001, "p": 0.003, "d": 0.004}, "isotropic_a_MHz": {"HSE06": -17.0, "DD-PBE0": -19.0, "r²SCAN": -26.4, "PBEsol": -14.5, "PBEsol on the mesh": -15.0}, "axial_b_MHz": {"HSE06": 3.8, "DD-PBE0": 4.02, "r²SCAN": 3.7, "PBEsol": 3.46, "PBEsol on the mesh": 3.72}, "principal_values_in_HSE06_MHz": [-21.3, -20.3, -9.4], "axis_of_b_in_HSE06": "0.75 -0.55 -0.37", "quadrupole_coupling_eQVzz/h_MHz": {"HSE06": -3.68, "DD-PBE0": -3.64, "r²SCAN": -4.05, "PBEsol": -4.64, "PBEsol on the mesh": -4.26}, "η_in_HSE06": 0.58}], "agreement_between_methods": {"about": "Each is against HSE06. The overlap is 1 − Σ|s − s′|/Σ(|s| + |s′|) over all atoms, and is 1 where their spins are the same. The counts and the mean are over the shells above that have a principal value of 5 MHz or more in HSE06, and the mean is of the changes' sizes, in the principal value whose axis lies nearest to that of HSE06's largest.", "DD-PBE0": {"overlap_of_the_atoms'_spins": 0.94, "shells_with_the_same_sign_of_a": "7 of 7", "same_strongest_shell": true, "mean_change_in_the_largest_principal_value_percent": 6}, "r²SCAN": {"overlap_of_the_atoms'_spins": 0.85, "shells_with_the_same_sign_of_a": "7 of 7", "same_strongest_shell": true, "mean_change_in_the_largest_principal_value_percent": 19}, "PBEsol": {"overlap_of_the_atoms'_spins": 0.73, "shells_with_the_same_sign_of_a": "7 of 7", "same_strongest_shell": true, "mean_change_in_the_largest_principal_value_percent": 24}}, "host_crystal": {"space_group": "P6_3mc", "primitive_cell_Å": ["3.1839 0.0000 0.0000", "-1.5920 2.7574 0.0000", "0.0000 0.0000 5.1846"], "supercell_matrix": [[3, -1, 1], [-2, -3, 2], [1, -2, -2]], "nearest_image_Å": 12.6}, "run_times": ["a rough start in PBEsol or PBEsol+U, an HSE06 relaxation, and the couplings in HSE06 and then in the three other methods, and in PBEsol on a mesh, in VASP (156 atoms): 8,605 s on 32 vCPUs (AMD EPYC)."]}